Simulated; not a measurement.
{"formula": "TlNpO3", "space_group": "P4/mbm", "property": "relaxed structure and formation energy", "method": {"name": "r²SCAN+U (U = 1 eV on Np)", "program": "dft", "known_error": "On 18 oxides and halides of Np and Pu in our tests, each left out of the fit of its elements' energies, it missed measured formation enthalpies by 0.04 eV per atom on average, but, partly against estimated enthalpies, it put some halides 0.05 to 0.27 too low."}, "notes": ["A learned potential took the relaxation's first steps, and DFT finished it. No distortion of lower symmetry was looked for, except any that an order of spins or orbitals brings, so the crystal may be unstable against one.", "The values with spin–orbit coupling rest on a further run, with no atom moved and the spins started along c. All the others leave it out.", "The hull is built from a list of measured and predicted phases of these elements, in the same method. Most of those were relaxed by a learned potential and then loosely by DFT, which in a few left the potential's cell as it was.", "The energies of the metals with a U, and of O₂, F₂ and Cl₂, each have a shift that is fitted to measured formation enthalpies.", "A label such as O1 counts that element's sites, in the structure's order.", "The formation energy is relative to hcp Tl, Np's fitted energy and O₂'s fitted energy.", "The moments on neptunium are the spins alone, without the orbital moment, which opposes the spin and is usually as large or larger. The real moments on neptunium, and their order, may be quite different, or they may vanish.", "Neptunium has no stable isotope, so this crystal is radioactive.", "Its gap is called direct or indirect in the zone of the magnetic cell, which is twice as large as the crystal's primitive cell and folds its bands.", "The formation energy isn't corrected for spin–orbit coupling.", "In our tests on NpO₂ and PuO₂, the gap in r²SCAN+U was 0.9 to 1.4 eV too narrow (against the measured gaps in McCleskey et al., J. Appl. Phys. 113, 013515, 2013).", "With spin–orbit coupling a gap in r²SCAN+U is usually too narrow, so it needn't be nearer the real one than the gap without.", "r²SCAN+U can choose the wrong magnetic order, or give one to a crystal that really has none."], "caution": "Some of these results are doubtful; see the notes after them.", "structure": {"cell": {"a": 6.139, "c": 4.341}, "sites": [["Tl", "2a", 0, 0, 0], ["Np", "2c", 0, 0.5, 0.5], ["O", "2d", 0, 0.5, 0], ["O", "4h", 0.2313, 0.7313, 0.5]], "relaxed_in": "r²SCAN+U (U = 1 eV on Np)", "before_relaxation": {"source": "a calculated one, made by putting other elements into a structure from the Materials Project or the Crystallography Open Database and relaxing it with the learned potential PET-OMat", "space_group": "P4/mbm", "cell": {"a": 6.149, "c": 4.341}, "sites": [["Tl", "2a", 0, 0, 0], ["Np", "2c", 0, 0.5, 0.5], ["O", "2d", 0, 0.5, 0], ["O", "4h", 0.2345, 0.7345, 0.5]]}}, "values": {"formation_energy_eV_per_atom": -2.511, "energy_above_hull_meV_per_atom": 42, "band_gap_eV": 1.77, "gap_is_direct": true, "least_direct_gap_eV": 1.77, "density_g_per_cm3": 9.94, "volume_Å3_per_atom": 16.36, "magnetic_order": "antiferromagnetic", "kind_of_order_is_decided_in_this_method": true, "net_moment_μB_per_formula_unit": 0.0, "band_gap_with_spin_orbit_eV": 1.56, "dimensions_of_bonding": 3, "is_polar": false, "nearest_neighbours_Å": {"Np–O": 2.01, "Tl–O": 3.07}, "neighbours": {"Tl": "12 O at 3.07 Å [TlO₁₂ cuboctahedron]", "Np": "6 O (2 at 2.01, 2 at 2.17 and 2 at 2.33 Å) [NpO₆ octahedron, uneven bonds]", "O1": "2 Np at 2.17 Å (180° apart) and 4 Tl at 3.07 Å", "O2": "2 Np at 2.01 and 2.33 Å (180° apart) and 4 Tl at 3.07 Å"}, "shortest_distances_of_other_pairs_Å": {"Tl–Np": 3.76}, "lowest_mixture_of_other_formulas": [{"formula": "Tl2NpO4", "space_group": "I4/mmm", "share_of_atoms": 0.7, "formation_energy_eV_per_atom": -2.077, "structure_is_by_analogy": true}, {"formula": "NpO2", "space_group": "Fm-3m", "share_of_atoms": 0.3, "formation_energy_eV_per_atom": -3.662, "structure_is_from": "the Materials Project"}], "energy_above_that_mixture_meV_per_atom": 42}, "notes_on_the_results": {"notes": ["Through its 12 O, Tl shares faces with 6 Tl and 8 Np, and corners with 12 Tl. Through its 6 O, Np shares faces with 8 Tl, and corners with 6 Np (Np–O–Np 180°).", "Learned potentials relaxed some other structures of this formula and put them higher, and DFT didn't calculate them, so one may still be lower. The nearest is in space group Pm-3m, and is estimated to lie about 20 meV per atom higher.", "The relaxed crystal is itself among the listed phases, one built by analogy with a form of TlPuO₃.", "An order of the f orbitals strains the crystal by up to 0.4% and shifts atoms by up to 0.02 Å, which is averaged out in the structure that is given.", "Occupations of the f shells' natural orbitals, out of 1 for each spin, with U = 1 eV on Np: Np, majority 0.99 × 2, 0.39, 0.25, 0.17, 0.08 × 2 and minority 0.25, 0.17, 0.13, 0.09, 0.07, 0.05, 0.01. These 5f orbitals are found without spin–orbit coupling, which would mix them, so the real states are combinations of them.", "The electrons with a U may settle in several states, and this is the lowest that a search found in this cell. The orbitals with a U have less symmetry than the starting structure, and the atoms were free to follow."]}, "run_times": {"relaxation_and_ground_state": ["r²SCAN+U single point, 22 runs: from 15 s (10 atoms, 54 k-points, light settings) to 1.8 min (10 atoms, 54 k-points, spin-polarised) on 4 vCPUs (Intel Xeon), summing to 18 min.", "r²SCAN+U single point, 2 runs (20 atoms, spin-polarised, light settings): 18 s (32 k-points) and 21 s (3×3×3 k-mesh) on 16 vCPUs (Intel Xeon).", "r²SCAN+U search for the lowest filling of the orbitals, 3 runs (spin-polarised, light settings): from 45 s (20 atoms, 8 k-points) to 2.6 min (10 atoms, 16 k-points) on 4 vCPUs (Intel Xeon), summing to 4.9 min.", "r²SCAN+U relaxation (10 atoms, 54 k-points, spin-polarised, 16 steps): 6.9 min on 4 vCPUs (Intel Xeon).", "r²SCAN+U relaxation, 3 runs (spin-polarised): from 65 s (10 atoms, 54 k-points, 8 steps) to 3.5 min (20 atoms, 108 k-points, 4 steps) on 16 vCPUs (Intel Xeon), summing to 6.7 min.", "r²SCAN+U single point with band energies, 3 runs (20 atoms, spin-polarised): from 18 s (24 k-points, bands at 13 k-points) to 88 s (108 k-points, bands at 85 k-points) on 16 vCPUs (Intel Xeon), summing to 2.9 min.", "r²SCAN+U+SOC single point with band energies, 2 runs (20 atoms, 24 k-points): 4.1 min (bands at 13 k-points) and 21 min (with a search for the band edges over many further k-points) on 16 vCPUs (Intel Xeon).", "Together these used 11 vCPU-hours."]}}